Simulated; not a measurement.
{"formula": "Cu2ZnSiS4", "space_group": "Pmn2_1", "property": "point defect", "of": {"defect": "Al on Si's site"}, "method": {"name": "HSE06 supercell at one k-point, with the atoms held where r²SCAN left them after a search in PBEsol, and corrected for its size", "program": "VASP 6.6.1, with our DFT code for the band gap and the permittivities, and pydefect 0.10.1 for the correction", "known_error": "Only two deep acceptors' levels were checked, which were 0.06 and 0.13 eV deeper than measured."}, "notes": ["Charges from +1 to −1 were calculated, in a supercell of 64 atoms whose images lie 11.5 Å apart. There, at one mean-value k-point, away from Γ, VASP relaxed six defect structures with PBEsol, and then, with r²SCAN, the best at each charge that the defect held. A relaxation stops, often at its first step in the second functional, once it is predicted to gain under 4 meV more in the first or 8 meV in the second, and that gain is counted. One that runs out of steps may have up to 50 meV left. The size correction (after Kumagai and Oba) uses a static permittivity of 8.2 to 9.2 by axis.", "Only the nearest neighbours are listed, so longer bonds may be left out.", "The remaining notes are on the crystal's structure and ground state.", "r²SCAN puts Cu's and Ag's filled d levels too high, so such a compound's gap is typically 0.6 to 1.1 eV too narrow, and can close."], "caution": "Some of these results are doubtful; see the notes after them.", "values": {"host_band_gap_eV": 2.67, "stable_charges": [0, -1], "transition_levels": [{"charges": "0/-1", "above_valence_band_eV": null, "below_conduction_band_eV": null}]}, "structure": {"cell": {"a": 7.311, "b": 6.41, "c": 6.116}, "sites": [["Cu", "4b", 0.248, 0.1717, 0], ["Zn", "2a", 0, 0.3483, 0.4908], ["Si", "2a", 0, 0.6702, 0.9897], ["S", "2a", 0, 0.3553, 0.8738], ["S", "2a", 0, 0.6804, 0.3405], ["S", "4b", 0.2371, 0.8341, 0.8712]], "relaxed_in": "r²SCAN", "starting_structure": "a measured one from the Crystallography Open Database"}, "ground_state": {"method": "r²SCAN", "program": "our DFT code", "energy_above_hull_meV_per_atom": 0, "magnetic_order": "none"}, "notes_on_the_results": {"notes": ["VASP then ran HSE06 on two of the defect's structures and on the perfect cell, with the atoms held. Those are the states that were stable in r²SCAN or might become so, and the hybrid hasn't tested any other charge. The valence-band top is the perfect cell's highest level, moved by r²SCAN's step from its k-point to the true top, and the gap of 2.7 eV is HSE06's by our DFT code.", "A carrier is widely spread in the hybrid. In so small a cell its exchange with itself and the size correction then make its level too deep, so that isn't settled. In our tests such acceptors came out 0.15 to 0.35 eV deeper than measured.", "As the Fermi level rises through the gap, the defect's charge goes from 0 to −1. (0/−1) isn't settled, and came out 0.26 eV above the valence-band top and 2.41 eV below the conduction-band bottom. No positive state was found to be stable in the gap.", "Counting from the valence-band top, the study from r²SCAN's energies, in the same gap, has (0/−1) shallow, about 0.16 eV from the valence-band top by a hydrogen-like model.", "At a charge of −1, it has 4 S at 2.23 Å, where Si had 4 S at 2.15 Å. At a charge of 0, with one unpaired electron, it has 4 S at 2.24 Å, where Si had 4 S at 2.15 Å.", "At a charge of 0 a carrier has a wide orbital, which in so small a cell gains up to 0.11 eV too much by exchange with itself, so it may be bound that much less.", "HSE06 often makes so wide a gap too narrow, by a few tenths of an eV or, in the widest, by over 2 eV, so levels may lie further from one edge or both than is given, and one just inside the true gap may be missed.", "Another form of this crystal is 2 meV per atom lower, so this one may be unstable to a distortion that this supercell can't hold."]}, "run_times": {"this_property": ["Our DFT code, r²SCAN single point (16 atoms, 36 k-points): 14 s on 4 vCPUs (AMD EPYC).", "Our DFT code, HSE06 single point with band energies (16 atoms, 36 k-points, bands at 1 k-point): 91 s on 16 vCPUs (AMD EPYC).", "Our DFT code, r²SCAN single point with band energies (16 atoms, 64 k-points, bands at 4 k-points): 20 s on 4 vCPUs (AMD EPYC).", "Our DFT code, r²SCAN DFPT Γ-point phonons, permittivity and Born charges with their ground state (16 atoms, 54 k-points, 54-point k-mesh for the density and further k-points of its own for the field's response): 68 s on 16 vCPUs (AMD EPYC).", "pydefect, finite-size charge corrections, 7 runs: 2 to 3 s each on 4 vCPUs (AMD EPYC), summing to 15 s.", "Its runs, timed or not, include those on the perfect crystal, and the semilocal search for the defect's structures."]}}